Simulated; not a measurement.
{"formula": "CsAuBr3", "space_group": "I4/mmm", "property": "Seebeck coefficient against doping and temperature", "of": {"carriers": "holes"}, "method": {"name": "Boltzmann equation at a constant relaxation time, on HSE06's bands with spin–orbit coupling, as our own script fitted them to its levels and r²SCAN's", "program": "The DFT code and BoltzTraP2 26.3.1", "known_error": "In our tests on 16 doped crystals with gaps under 1 eV in r²SCAN, it missed 66 measured coefficients by 20 μV/K in the median, and nine in ten by under 70."}, "notes": ["BoltzTraP2 interpolated the bands from 461 k-points that symmetry leaves distinct, and misses further points near the edges by about 1 meV.", "Each mass is that of one parabolic band with as many holes and the same conductivity or Seebeck coefficient. Those are of the holes alone, and count the undoped crystal's own among them.", "The values without an axis are for grains of all orientations side by side.", "While one sign of carrier conducts, the coefficient depends on how the relaxation time changes with energy, and not on its length. The second set of values has scattering in proportion to the density of states, which in doped crystals missed measurements by more, nearly always falling short, and sometimes had the wrong sign.", "The highest power factor is sought among the dopings of 10¹⁷ to 10²¹ per cm³ that give the coefficient the carriers' own sign, and leave the Fermi level within 0.5 eV of the gap.", "Doping only moves the Fermi level in the static crystal's bands, which is crude at 10²¹ per cm³. Phonon drag and polarons are left out, and whether the crystal can be so doped or so heated isn't calculated."], "caution": "Some of these results are doubtful; see the notes after them.", "structure": {"cell": {"a": 7.677, "c": 11.26}, "sites": [["Cs", "4d", 0, 0.5, 0.25], ["Au", "2a", 0, 0, 0], ["Au", "2b", 0, 0, 0.5], ["Br", "4e", 0, 0, 0.2174], ["Br", "8h", 0.2704, 0.2704, 0]], "relaxed_in": "r²SCAN+rVV10", "starting_structure": "a calculated one from the Materials Project"}, "values": {"net_doping_per_cm3": [1e+18, 1e+19, 1e+20, 1e+21], "seebeck_coefficient_microvolt_per_K": {"300 K": [453, 260, 101, 27], "600 K": [546, 357, 176, 54], "900 K": [178, 396, 228, 78]}, "seebeck_coefficient_with_scattering_by_density_of_states_microvolt_per_K": {"300 K": [392, 202, 52, 19], "600 K": [480, 288, 110, 31], "900 K": [182, 330, 159, 51]}, "seebeck_coefficient_by_axis_microvolt_per_K": {"a": {"300 K": [452, 259, 101, 27], "600 K": [546, 357, 177, 55], "900 K": [162, 395, 228, 78]}, "c": {"300 K": [457, 264, 100, 31], "600 K": [551, 355, 172, 52], "900 K": [544, 410, 222, 69]}}, "conductivity_over_relaxation_time_1e18_per_ohm_m_s": {"300 K": [0.15, 1.5, 13, 77], "600 K": [0.13, 1.3, 12, 75], "900 K": [0.31, 1.1, 10, 72]}, "conductivity_over_relaxation_time_by_axis_1e18_per_ohm_m_s": {"a": {"300 K": [0.21, 2.1, 18, 110], "600 K": [0.18, 1.8, 16, 110], "900 K": [0.44, 1.6, 14, 100]}, "c": {"300 K": [0.028, 0.28, 2.5, 14], "600 K": [0.024, 0.24, 2.2, 13], "900 K": [0.039, 0.2, 1.9, 13]}}, "undoped_seebeck_coefficient_microvolt_per_K": {"600 K": 1, "900 K": 3}, "undoped_seebeck_coefficient_with_scattering_by_density_of_states_microvolt_per_K": {"600 K": 130, "900 K": 33}, "undoped_seebeck_coefficient_by_axis_microvolt_per_K": {"a": {"600 K": -24, "900 K": -15}, "c": {"600 K": 770, "900 K": 565}}, "undoped_conductivity_over_relaxation_time_1e18_per_ohm_m_s": {"600 K": 0.018, "900 K": 0.29}, "undoped_conductivity_over_relaxation_time_by_axis_1e18_per_ohm_m_s": {"a": {"600 K": 0.025, "900 K": 0.42}, "c": {"600 K": 0.0017, "900 K": 0.027}}, "undoped_carriers_of_each_sign_per_cm3": {"600 K": 6.9e+16, "900 K": 1.3e+18}, "fermi_level_below_the_valence_band_top_eV": {"300 K": [-0.07, -0.01, 0.09, 0.33], "600 K": [-0.2, -0.08, 0.06, 0.33], "900 K": [-0.31, -0.18, 0.01, 0.31]}, "conductivity_mass_in_electron_masses": {"300 K": [0.19, 0.19, 0.22, 0.37], "600 K": [0.22, 0.22, 0.24, 0.38], "900 K": [0.26, 0.26, 0.28, 0.39]}, "seebeck_mass_in_electron_masses": {"300 K": [0.73, 0.73, 0.79, 0.91], "600 K": [0.8, 0.8, 0.84, 0.92], "900 K": [0.85, 0.85, 0.87, 0.9]}, "highest_power_factor_over_relaxation_time_1e10_W_per_m_K2_s": {"300 K": 14, "600 K": 37, "900 K": 61}, "doping_at_that_power_factor_per_cm3": {"300 K": 5e+19, "600 K": 2e+20, "900 K": 3e+20}, "seebeck_coefficient_at_that_power_factor_microvolt_per_K": {"300 K": 136, "600 K": 139, "900 K": 153}, "gap_of_these_bands_eV": 0.72}, "ground_state": {"method": "r²SCAN+rVV10", "program": "dft", "energy_above_hull_meV_per_atom": 0, "magnetic_order": "none"}, "notes_on_the_results": {"notes": ["The bands are r²SCAN's, corrected by a fit to HSE06's own levels at 35 k-points. Near the edges the fit misses a point that is left out of it by about 5 meV, on average.", "The bands have a gap of 0.72 eV, against a gap of 0.41 eV in r²SCAN with spin–orbit coupling.", "Within 0.3 eV of their top, the valence bands have maxima at a point near k = (0.4, 0, 0.01) (4 valleys). Here k is in the reciprocal axes of the conventional cell. Valleys with a barrier of under 15 meV between them count as one.", "The undoped crystal's own electrons and holes change the coefficient by 10 μV/K or more up to 10¹⁹ per cm³ at 900 K, and the second set's often at heavier doping and lower temperature too. Those values hang on the gap, and on giving electrons and holes the same relaxation time.", "The undoped values hang on the gap, and the coefficient above all on the assumption that electrons and holes have the same relaxation time. At 600 K they hold only for a perfect crystal, since a real one's defects can outnumber so few carriers. At 300 K the gap is too wide for the sums to give them.", "The remaining notes are on the crystal's structure and ground state.", "In r²SCAN+rVV10, a gap as narrow as this crystal's is often half the real one, or less."]}, "run_times": {"this_property": ["r²SCAN single point, 2 runs (10 atoms): 5 s (3×3×3 k-mesh) and 8 s (5×5×5 k-mesh) on 4 vCPUs (AMD EPYC).", "r²SCAN single point with band energies, 4 runs (10 atoms, 75 k-points): from 7 s (bands at 11 k-points) to 13 s (bands at 60 k-points) on 4 vCPUs (AMD EPYC), summing to 41 s.", "r²SCAN+SOC single point with band energies, 9 runs (10 atoms, 75 k-points): from 9 s (bands at 6 k-points) to 40 s (bands at 105 k-points) on 16 vCPUs (AMD EPYC), summing to 3.6 min.", "Gaussian-process model of a hybrid's correction to the bands, 3 runs: 1 to 2 s each on 4 vCPUs (AMD EPYC), summing to 5 s.", "HSE06+SOC single point with band energies, 2 runs (10 atoms, 16 k-points, light settings): 74 s (bands at 12 k-points) and 1.7 min (bands at 18 k-points) on 16 vCPUs (AMD EPYC).", "BoltzTraP2, band interpolation and Boltzmann transport (10 atoms, 3 bands, 461 irreducible k-points): 9 s on 4 vCPUs (AMD EPYC).", "BoltzTraP2, band interpolation and search for valleys (10 atoms, 3 bands, 461 irreducible k-points): 9 s on 4 vCPUs (AMD EPYC).", "Together these used 1.8 vCPU-hours."]}}